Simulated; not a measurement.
{"formula": "Ca3Be2TiSi2As6O20", "space_group": "P-3c1", "property": "spin–orbit splittings at the band edges", "method": {"name": "r²SCAN with spin–orbit coupling", "program": "dft", "known_error": "In our tests on 11 semiconductors with no atom heavier than tellurium, r²SCAN's split-off energies were typically 5% under the measured ones (in Carrier and Wei, arXiv:cond-mat/0403409), while its gaps are usually too narrow, and its spin splittings have had only one test against measurement (Sakano et al., arXiv:1205.3005)."}, "notes": ["The bands, and so the gap, were made self-consistent with spin–orbit coupling, with no atom moved.", "The crystal has an inversion, which with time reversal keeps every level twofold, so no band's spins are split.", "The remaining notes are on the crystal's structure and ground state.", "The gap in r²SCAN is typically 20 to 30% too narrow, by our tests."], "structure": {"cell": {"a": 8.323, "c": 15.299}, "sites": [["Ca", "6f", 0.407, 0, 0.25], ["Be", "4d", "1/3", "2/3", 0.1314], ["Ti", "2a", 0, 0, 0.25], ["Si", "4d", "1/3", "2/3", 0.4269], ["As", "12g", 0.0186, 0.297, 0.6041], ["O", "4d", "1/3", "2/3", 0.0295], ["O", "12g", 0.1082, 0.2217, 0.3241], ["O", "12g", 0.1287, 0.5315, 0.8831], ["O", "12g", 0.1844, 0.4638, 0.6751]], "relaxed_in": "r²SCAN", "starting_structure": "a calculated one from the Materials Project"}, "values": {"r²SCAN_gap_without_the_coupling_eV": 2.94, "r²SCAN_gap_with_the_coupling_eV": 2.93, "valence_top_at": "K", "conduction_bottom_at": "K", "valence_spin_splitting_meV": 0, "valence_spin_splitting_coefficient_α_eV_Å": 0, "conduction_spin_splitting_meV": 0, "conduction_spin_splitting_coefficient_α_eV_Å": 0}, "ground_state": {"method": "r²SCAN", "program": "dft", "energy_above_hull_meV_per_atom": 0, "magnetic_order": "none"}, "notes_on_the_results": {"notes": ["Without the coupling, neither edge is a threefold level that lies clear of the other bands, so no split-off energy is given."]}, "run_times": {"this_property": ["r²SCAN+SOC single point with band energies (68 atoms, 18 k-points, with a search for the band edges over many further k-points): 2.6 min on 16 vCPUs (Intel Xeon)."]}}